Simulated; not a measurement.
{"formula": "BiVO4", "space_group": "I4_1/a", "property": "point defect", "of": {"defect": "interstitial V"}, "method": {"name": "HSE06 supercell at one k-point, with the atoms held where r²SCAN left them after a search in PBEsol, and corrected for its size", "program": "VASP 6.6.1, with our DFT code for the band gap and the permittivities, and pydefect 0.10.1 for the correction", "known_error": "This sort of defect wasn't checked systematically, but donors' levels deeper than 0.1 eV were 0.3 eV from measured ones on average, and anion vacancies' 0.5 eV."}, "notes": ["Charges from +5 to −1 were calculated, in a supercell of 60 atoms whose images lie 10.0 Å apart. There, at one mean-value k-point, away from Γ, VASP relaxed 33 defect structures with PBEsol, and then, with r²SCAN, the best at each charge that the defect held. A relaxation stops, often at its first step in the second functional, once it is predicted to gain under 4 meV more in the first or 8 meV in the second, and that gain is counted. One that runs out of steps may have up to 50 meV left. The size correction (after Kumagai and Oba) uses a static permittivity of 67 to 90 by axis.", "Only its likeliest places were calculated, so a lower one may have been missed. Only the nearest neighbours are listed, so longer bonds may be left out.", "The remaining notes are on the crystal's structure and ground state.", "With spin–orbit coupling a gap in r²SCAN is usually too narrow, so it needn't be nearer the real one than the gap without."], "caution": "Some of these results are doubtful; see the notes after them.", "values": {"host_band_gap_eV": 3.29, "stable_charges": [5, 4, 3, 2, 0, -1], "transition_levels": [{"charges": "+5/+4", "above_valence_band_eV": 1.17, "below_conduction_band_eV": 2.12}, {"charges": "+4/+3", "above_valence_band_eV": 1.25, "below_conduction_band_eV": 2.04}, {"charges": "+3/+2", "above_valence_band_eV": 1.91, "below_conduction_band_eV": 1.38}, {"charges": "+2/0", "above_valence_band_eV": 2.24, "below_conduction_band_eV": 1.05}, {"charges": "0/-1", "above_valence_band_eV": 2.68, "below_conduction_band_eV": 0.61}]}, "structure": {"origin_choice": 2, "cell": {"a": 5.121, "c": 11.621}, "sites": [["Bi", "4a", 0, 0.25, 0.125], ["V", "4b", 0, 0.25, 0.625], ["O", "16f", 0.1391, 0.0011, 0.7037]], "relaxed_in": "r²SCAN", "starting_structure": "a measured one from the Crystallography Open Database"}, "ground_state": {"method": "r²SCAN", "program": "our DFT code", "energy_above_hull_meV_per_atom": 0, "magnetic_order": "none"}, "notes_on_the_results": {"notes": ["VASP then ran HSE06 on seven of the defect's structures and on the perfect cell, with the atoms held. Those are the states that were stable in r²SCAN or might become so, and the hybrid hasn't tested any other charge. The valence-band top is the perfect cell's highest level, moved by r²SCAN's step from its k-point to the true top, and the gap of 3.3 eV is HSE06's by our DFT code. These values leave out spin–orbit coupling, which narrows the ground state's gap by 0.14 eV.", "As the Fermi level rises through the gap, the defect's charge goes from +5 to +4, then +3, then +2, then 0, then −1. (+5/+4) lies 1.17 eV above the valence-band top and 2.12 eV below the conduction-band bottom. (+4/+3) lies 1.25 eV above the valence-band top and 2.04 eV below the conduction-band bottom. (+3/+2) lies 1.91 eV above the valence-band top and 1.38 eV below the conduction-band bottom. (+2/0) lies 2.24 eV above the valence-band top and 1.05 eV below the conduction-band bottom. It takes more than one electron at once (negative U), and there the charge +1 lies 0.26 eV higher. (0/−1) lies 2.68 eV above the valence-band top and 0.61 eV below the conduction-band bottom.", "Counting from the valence-band top, the study from r²SCAN's energies, in the same gap, has (+5/+3) at 1.40 eV; (+3/+2) at 2.12 eV; (+2/+1) at 2.43 eV; (+1/0) at 2.63 eV; (0/−1) at 2.67 eV.", "At a charge of +3, with two unpaired electrons and 89% of the atoms' spin on two V, it has 6 O at 1.81 to 2.14 Å. At a charge of +2, with three unpaired electrons and 90% of the atoms' spin on two V, it has 6 O at 1.93 to 2.10 Å. At a charge of +4, with one unpaired electron and 75% of the atoms' spin on one V, it has 5 O at 1.78 to 2.06 Å. At a charge of +5, it has 5 O at 1.70 to 2.00 Å. At a charge of 0, with three unpaired electrons and 93% of the atoms' spin on four V, it has 6 O at 1.97 to 2.08 Å.", "At a charge of 0, HSE06 leaves a force of 1.3 eV/Å, net of any in the perfect cell, on an atom, so that state might gain up to some tenths of an eV by relaxing.", "Where V has a partly filled d or f shell, its levels are less sure, since its structures and spins are r²SCAN's, and a hybrid too can misplace such a shell. At a charge of +5 the correction for the cell's size is 1.5 eV. It takes the charge as a point, and hasn't been tested here at so high a charge, so what rests on that state is less sure than usual.", "The charge +4 is stable by only 0.04 eV, which is within this method's error, so it may not be stable at all. In such a compound of Bi and V, HSE06's gap may be too wide as well as too narrow, and the levels' depths err with it.", "The remaining notes are on the crystal's structure and ground state.", "The crystal's relaxation began in space group C2/c with 12 atoms in the primitive cell, and ended within 0.03 Å of the higher symmetry of space group I4_1/a.", "Without spin–orbit coupling, a wide gap in r²SCAN of an oxide of Bi is typically within about 10% of the measured edge of absorption."]}, "run_times": {"this_property": ["Our DFT code, r²SCAN single point (12 atoms, 75 k-points): 6 s on 4 vCPUs (AMD EPYC).", "Our DFT code, HSE06 single point with band energies (12 atoms, 75 k-points, bands at 5 k-points): 73 s on 16 vCPUs (AMD EPYC).", "Our DFT code, r²SCAN single point with band energies (12 atoms, 128 k-points, bands at 4 k-points): 7 s on 4 vCPUs (AMD EPYC).", "Our DFT code, r²SCAN DFPT Γ-point phonons, permittivity and Born charges with their ground state (12 atoms, 128 k-points, further k-points of its own for the field's response): 29 s on 16 vCPUs (AMD EPYC).", "Our DFT code, r²SCAN DFPT Γ-point phonons with their ground state (12 atoms, 432 k-points): 52 s on 16 vCPUs (Intel Xeon).", "pydefect, finite-size charge corrections, 44 runs: 2 to 3 s each on 4 vCPUs, summing to 1.8 min.", "Its runs, timed or not, include those on the perfect crystal, and the semilocal search for the defect's structures."]}}